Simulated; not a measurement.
{"formula": "Hf5Ni2Pt", "space_group": "Ibam", "property": "Bader charges", "method": {"name": "r²SCAN, with Bader's analysis of the density", "program": "our DFT code", "known_error": "In our tests on over 100 crystals, our DFT code's and VASP's mean charges of an element differed by 0.01 e in the median, and by about 0.3 e at most, in perchlorates, where our DFT code's match a calculation with all the electrons."}, "notes": ["Sites are numbered by element in the order of the structure's list, and are given only where an element's atoms differ by 0.05 e or more.", "A Bader charge is not an oxidation state: in a salt it's usually smaller, and in an alloy it also counts how the atoms share the space.", "Our own script averages the atoms' charges, and gives any maximum of the density on a bond between two like atoms of a non-metal or metalloid to those atoms.", "Electrons between the atoms, as in an electride, count as an atom's unless the density has a maximum there.", "The values leave out spin–orbit coupling."], "structure": {"cell": {"a": 6.336, "b": 6.8, "c": 13.5}, "sites": [["Hf", "4c", 0, 0, 0], ["Hf", "16k", 0.1652, 0.3328, 0.1478], ["Ni", "8j", 0.1259, 0.6356, 0], ["Pt", "4a", 0, 0, 0.25]], "relaxed_in": "r²SCAN", "starting_structure": "a calculated one from the Alexandria database"}, "values": {"mean_charges_e": {"Hf": 1.27, "Ni": -1.74, "Pt": -2.87}, "charges_of_unlike_sites_e": {"Hf1": 1.15, "Hf2": 1.3}, "mean_basin_volumes_Å3": {"Hf": 15.8, "Ni": 18.8, "Pt": 28.9}}, "ground_state": {"method": "r²SCAN", "program": "our DFT code", "energy_above_hull_meV_per_atom": 45, "magnetic_order": "none"}, "run_times": {"this_property": ["Our DFT code, r²SCAN single point with Bader charges (16 atoms, 320 k-points): 35 s on 16 vCPUs (Intel Xeon)."]}}